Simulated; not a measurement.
{"formula": "Ba3Pb2(BO3)3Cl", "space_group": "C222_1", "property": "electric field gradients and quadrupole couplings", "method": {"name": "r²SCAN", "program": "dft", "known_error": "In our tests on 74 crystals, 83 quadrupole couplings of various elements lay typically 10% from the measured ones, and within 25% four times in five, though small ones can be far off."}, "notes": ["The gradients are for atoms at rest. Vzz is the tensor's principal value of largest size. A coupling is the size of eQVzz/h, for the isotope's tabulated quadrupole moment Q (Stone, IAEA, INDC(NDS)-0833, 2021). A site's number counts its element's sites in the structure's order.", "Spin–orbit coupling is left out, which can move the gradients at and beside Pb. In our tests it moved some heavy elements' by next to nothing, and Bi's in Bi₂Se₃ by over half.", "We haven't compared a gradient at Pb with measurement, so the known error doesn't cover it.", "The remaining notes are on the crystal's structure and ground state.", "The gap in r²SCAN is typically 20 to 30% too narrow, by our tests.", "With spin–orbit coupling a gap in r²SCAN is usually too narrow, so it needn't be nearer the real one than the gap without."], "caution": "Some of these results are doubtful; see the notes after them.", "structure": {"cell": {"a": 10.508, "b": 14.358, "c": 7.968}, "sites": [["Ba", "4a", 0.2347, 0, 0], ["Ba", "4b", 0, 0.3484, 0.25], ["Ba", "4b", 0, 0.6437, 0.25], ["Pb", "8c", 0.1468, 0.1206, 0.4227], ["B", "4a", 0.6241, 0, 0], ["B", "8c", 0.2093, 0.2166, 0.0429], ["O", "4a", 0.493, 0, 0], ["O", "8c", 0.1331, 0.1623, 0.1448], ["O", "8c", 0.163, 0.3016, 0.9888], ["O", "8c", 0.1714, 0.3129, 0.4953], ["O", "8c", 0.1883, 0.4917, 0.8482], ["Cl", "4b", 0, 0.9421, 0.25]], "relaxed_in": "r²SCAN", "starting_structure": "a measured one from the Crystallography Open Database"}, "values": {"sites": {"Ba1": {"Vzz_1e21_V_per_m2": 8.28, "asymmetry": 0.97, "isotope": "137Ba", "quadrupole_coupling_size_MHz": 47.2, "highest_NQR_line_MHz": 27.1}, "Ba2": {"Vzz_1e21_V_per_m2": -9.31, "asymmetry": 0.85, "isotope": "137Ba", "quadrupole_coupling_size_MHz": 53.1, "highest_NQR_line_MHz": 29.6}, "Ba3": {"Vzz_1e21_V_per_m2": 12.0, "asymmetry": 0.95, "isotope": "137Ba", "quadrupole_coupling_size_MHz": 68.5, "highest_NQR_line_MHz": 39.1}, "Pb": {"Vzz_1e21_V_per_m2": -20.7, "asymmetry": 0.6}, "B1": {"Vzz_1e21_V_per_m2": 2.61, "asymmetry": 0.02, "isotope": "11B", "quadrupole_coupling_size_MHz": 2.56, "highest_NQR_line_MHz": 1.28}, "B2": {"Vzz_1e21_V_per_m2": 2.64, "asymmetry": 0.06, "isotope": "11B", "quadrupole_coupling_size_MHz": 2.59, "highest_NQR_line_MHz": 1.29}, "O1": {"Vzz_1e21_V_per_m2": -6.0, "asymmetry": 0.43, "isotope": "17O", "quadrupole_coupling_size_MHz": 3.71, "highest_NQR_line_MHz": 1.08}, "O2": {"Vzz_1e21_V_per_m2": -6.29, "asymmetry": 0.82, "isotope": "17O", "quadrupole_coupling_size_MHz": 3.9, "highest_NQR_line_MHz": 1.06}, "O3": {"Vzz_1e21_V_per_m2": 3.73, "asymmetry": 0.94, "isotope": "17O", "quadrupole_coupling_size_MHz": 2.31, "highest_NQR_line_MHz": 0.616}, "O4": {"Vzz_1e21_V_per_m2": -5.05, "asymmetry": 0.6, "isotope": "17O", "quadrupole_coupling_size_MHz": 3.12, "highest_NQR_line_MHz": 0.883}, "O5": {"Vzz_1e21_V_per_m2": -5.49, "asymmetry": 0.65, "isotope": "17O", "quadrupole_coupling_size_MHz": 3.4, "highest_NQR_line_MHz": 0.953}, "Cl": {"Vzz_1e21_V_per_m2": -0.81, "asymmetry": 0.78, "Vzz_axis": "at 30° to its shortest bond (to Pb)", "isotope": "35Cl", "quadrupole_coupling_size_MHz": 1.59, "highest_NQR_line_MHz": 0.873}}}, "ground_state": {"method": "r²SCAN", "program": "dft", "energy_above_hull_meV_per_atom": 0, "magnetic_order": "none"}, "notes_on_the_results": {"notes": ["By Löwdin's projections, Cl's p orbital along the axis of Vzz holds 1.82 electrons, and the two across it 1.84 each on average. These counts move charge from anions to cations, so they compare only between sites with like neighbours, and to about 0.03 electron. In our tests an imbalance of under 0.2 electron followed the gradient poorly.", "Where the asymmetry is near 1, Vzz's sign and axis say little."]}, "run_times": {"this_property": ["r²SCAN single point with electric field gradients (36 atoms, 72 k-points): 22 s on 16 vCPUs (AMD EPYC).", "r²SCAN single point (36 atoms, 72 k-points): 29 s on 16 vCPUs (AMD EPYC).", "Together these used 14 vCPU-minutes."]}}